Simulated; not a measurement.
{"formula": "Mg3Au2Ga", "space_group": "Immm", "property": "optical response and colour of a metal", "method": {"name": "r²SCAN", "program": "dft", "known_error": "In our tests on 21 metals, its reflectance near 633 nm missed the measured one by 4 percentage points in the median, but by 19 to 28 in copper, TiN and AuAl₂, and in an earlier test by 38 in VN."}, "notes": ["The spectrum is that of independent particles, without local fields or spin–orbit coupling. The free electrons' damping isn't calculated, but taken as 0.1 eV. The transitions between bands are smeared by 0.1 eV, and their lifetimes, which would smooth peaks and dips, are left out.", "A reflectance is a flat surface's at normal incidence, and the colour is that of its mirror reflection in daylight. They and ε are means over polarisations. The film is free-standing and has that mean ε, and the sunlight is AM1.5G. The sphere is far smaller than the wavelength, and a value for a range is a mean over photon energy. The dip is the lowest clear local minimum from 390 to 750 nm, and its place is only rough.", "r²SCAN puts the filled d bands of Au too high, so any transitions from them begin too low, in a true metal by some tenths of an eV.", "The lowest plasmon is taken as the first energy at which ε₁ rises through zero with an ε₂ under 2, or under 5 if that zero is sharp. The strongest peak of energy loss can lie far higher. Over 8 eV ε₁ often grazes zero, so the plasmon can be many eV wide, and another zero could have counted. Its energy hasn't been tested against measurement."], "caution": "The crystal's structure or ground state is in some doubt; see the notes after the results.", "values": {"unscreened_plasma_energy_of_free_electrons_eV": 7.05, "least_unscreened_plasma_energy_over_polarisations_eV": 4.63, "polarisation_of_plasmon_and_onset": "along a", "lowest_plasmon_eV": 9.44, "interband_onset_eV": null, "reflectance_percent": {"450 nm": 70, "550 nm": 77, "633 nm": 79, "650 nm": 79}, "permittivity_at_633_nm": {"ε1": -21, "ε2": 20}, "dip_in_reflectance": {"wavelength_nm": 460, "reflectance_percent": 70}, "interband_ε2": {"0.5 eV": 64, "0.75 eV": 39, "1 eV": 33, "1.25 eV": 31, "1.5 eV": 30, "2 eV": 18, "3 eV": 9.2, "5 eV": 3.3}, "plasmonic_quality_−ε1/ε2_at_633_nm": 1.0, "colour_CIELAB": {"L*": 90, "a*": 0, "b*": 5, "C*": 5}, "sunlight_absorbed_by_an_opaque_piece_percent": 21, "daylight_through_a_10_nm_film_percent": 22, "width_of_hyperbolic_range_eV": 0.0, "absorption_of_a_small_sphere_in_water_um2_per_um3": {"400 to 700 nm": 13, "700 to 1350 nm": 2.3}, "mean_interband_ε2_from_800_to_2500_nm": 37}, "structure": {"cell": {"a": 3.988, "b": 3.969, "c": 14.404}, "sites": [["Mg", "2a", 0, 0, 0], ["Mg", "4j", 0.5, 0, 0.3196], ["Au", "4j", 0.5, 0, 0.1311], ["Ga", "2c", 0.5, 0.5, 0]], "relaxed_in": "r²SCAN", "starting_structure": "a calculated one from the Alexandria database"}, "ground_state": {"method": "r²SCAN", "program": "dft", "energy_above_hull_meV_per_atom": 52, "magnetic_order": "none"}, "notes_on_the_results": {"notes": ["The free electrons' plasma energy is 7.05 eV (8.1 along a, 7.8 along b and 4.6 along c). The plasmon is given for light polarised along a, where the crystal conducts best. With the transitions between bands, the lowest plasmon lies at 9.44 eV, where that polarisation's ε₁ rises through zero and ε₂, with the free electrons' part, is 1.5.", "Up to 8 eV, the mean ε₂ of the transitions between bands has a local peak of 3.6 at 5.2 eV. For light polarised along a, the ε₂ of the transitions between bands is already over 1 at 0.3 eV, the lowest energy that is looked at, so no onset is given. A clear window, in which it stays under 1 just above the plasmon, is looked for only where the plasmon lies under 5 eV.", "At 633 nm, depending on the polarisation, it reflects 83% along a, 79% along b and 74% along c, a contrast of 9 points.", "Between 0.5 and 5 eV, a small sphere of it in water absorbs with its most prominent peak at 4.64 eV, where its cross-section for each volume is 172 μm² per μm³ and ε is −3.3 + 2.0i for the polarisation that absorbs most. The sphere's plasmon needs ε₁ near −3.5 and a small ε₂.", "From 0.96 eV to 1.40 eV, ε₁ is negative for one polarisation and positive for another. But to count as hyperbolic it has to be larger in size than ε₂ in both, and no such range is 0.05 eV wide. Within that stretch it comes nearest at 1.24 eV, where ε is −42 + 21i along a, −43 + 29i along b and 10 + 50i along c.", "The remaining notes are on the crystal's structure and ground state.", "Another structure of this formula, one from Alexandria in space group P4/mmm, lies 19 meV per atom below the crystal."]}, "run_times": {"this_property": ["r²SCAN single point with independent-particle optics (6 atoms, 512 k-points, 77 bands, k·p interpolation between the k-points): 2.0 min on 4 vCPUs (Intel Xeon)."]}}